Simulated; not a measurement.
{"formula": "V6CoGa", "space_group": "Pm-3", "property": "orbital make-up of the electronic states", "method": {"name": "r²SCAN, with Löwdin's projections of the states", "program": "our DFT code", "known_error": "In our tests on 61 crystals, our DFT code and VASP agreed within 0.05 eV on a centre and 1 point on a share nine times in ten, but another choice of orbitals often changes a share by 10 to 60% of itself, and typically moves a centre by 0.1 eV, or by 0.3 for an early metal's d and 0.7 for a metal's p."}, "notes": ["Our DFT code projects the states on free atoms' orbitals, made orthogonal by Löwdin's method, and our own script averages over energy, so counts and shares are approximate.", "A shell's centre is the mean energy of the middle 80% of its filled states, over all its element's atoms, and its marks are the means around their 10% and 90% points. Its count includes its share of the bonds, so a formally empty shell has one too.", "Energies are from the Fermi level, and states are counted down to −12 eV, or −17 for V 3d, Ga 4s and Ga 4p. A shell may have gaps between its marks, so its centre is a mean and needn't be a level. Weight in a distant band can pull a mark far out, and the centre too.", "Densities of states are of both spins, and are converged to about 5%, except beside narrow peaks and in dips. Those at the Fermi level are averaged over about 0.1 eV, so beside a steep edge they take in its tail.", "The rest of the states lies in shells that aren't named, such as most elements' outer s, or in no orbital, as between the atoms. Most metals' empty p shells aren't projected on, so their neighbours' counts and shares take in part of that weight.", "The remaining notes are on the crystal's structure and ground state.", "r²SCAN puts the magnetic metals Cr, Fe and Co too low in energy beside many of their compounds, so one that has been made can seem unstable, most of all where that element is among its competing phases."], "values": {"filled_shells": {"V 3d": {"electrons_per_atom": 4.0, "centre_eV": -1.79, "lower_mark_eV": -3.7, "upper_mark_eV": -0.5}, "Co 3d": {"electrons_per_atom": 7.8, "centre_eV": -2.33, "lower_mark_eV": -3.4, "upper_mark_eV": -1.1}, "Ga 4s": {"electrons_per_atom": 1.2, "centre_eV": -7.67, "lower_mark_eV": -8.6, "upper_mark_eV": -4.2}, "Ga 4p": {"electrons_per_atom": 2.7, "centre_eV": -3.25, "lower_mark_eV": -5.2, "upper_mark_eV": -1.5}}, "states_at_the_fermi_level_per_eV_per_atom": 1.19, "mean_states_per_eV_per_atom_in_ranges_from_the_fermi_level": {"−1.5 to 0 eV": 1.15, "−0.3 to 0 eV": 0.88, "0 to 0.3 eV": 1.55, "0 to 1.5 eV": 0.99}, "shares_at_the_fermi_level_percent": {"V 3d": 81, "Co 3d": 7, "Ga 4p": 2, "the rest": 10}, "states_at_the_fermi_level_per_eV_per_atom_of_its_element": {"V 3d": 1.28, "Co 3d": 0.66, "Ga 4s": 0.031, "Ga 4p": 0.15}}, "structure": {"cell": {"a": 4.681}, "sites": [["V", "6f", 0.2428, 0, 0.5], ["Co", "1a", 0, 0, 0], ["Ga", "1b", 0.5, 0.5, 0.5]], "relaxed_in": "r²SCAN", "starting_structure": "a calculated one from the Open Quantum Materials Database"}, "ground_state": {"method": "r²SCAN", "program": "our DFT code", "energy_above_hull_meV_per_atom": 37, "magnetic_order": "none"}, "notes_on_the_results": {"notes": ["Within 1.5 eV of the Fermi level the density of states, per eV and atom and averaged over about 0.1 eV, is highest (1.89) at −1.20 eV. It stays above half of that from −2.73 to −0.63 eV, which reaches beyond those 1.5 eV. Within 1.5 eV of the Fermi level it is lowest (0.44) at +1.00 eV."]}, "run_times": {"this_property": ["Our DFT code, r²SCAN single point with density of states (8 atoms, 8×8×8 k-mesh, 14×14×14 k-mesh for the density of states): 36 s on 4 vCPUs (AMD EPYC)."]}}